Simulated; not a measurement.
{"formula": "Rb2Cu2HgCl6", "space_group": "C2/m", "property": "effective masses", "method": {"name": "r²SCAN+rVV10 without spin–orbit coupling or phonons, as the bare bands' conductivity masses, averaged over each edge's carriers at 300 K", "program": "The DFT code and BoltzTraP2 26.3.1"}, "notes": ["A carrier's mass is the harmonic mean over directions.", "The distance to the next band is the least at one k-point, among the states within 0.1 eV of the edge.", "The remaining notes are on the crystal's structure and ground state.", "r²SCAN binds monovalent Cu in halides too weakly against divalent Cu and the metal, by 0.3 to 0.5 eV for each Cu atom in our tests against measurement. So it makes the real CuCl, CuBr and CuI unstable, and halides with less Cu too stable.", "r²SCAN+rVV10 puts Cu's and Ag's filled d levels too high, so such a compound's gap is typically 1 to 2 eV too narrow, and can close."], "caution": "Some of these results are doubtful; see the notes after them.", "structure": {"cell": {"a": 12.803, "b": 7.212, "c": 7.263, "beta": 119.47}, "sites": [["Rb", "4i", 0.2314, 0, 0.7098], ["Cu", "4i", 0.4433, 0, 0.2947], ["Hg", "2a", 0, 0, 0], ["Cl", "4i", 0.2487, 0, 0.1782], ["Cl", "8j", 0.0439, 0.2482, 0.297]], "relaxed_in": "r²SCAN+rVV10", "starting_structure": "a calculated one from the Alexandria database"}, "values": {"electron_mass_mₑ": 0.45, "electron_masses_by_direction_mₑ": {"along b": 0.3, "at 2° from the normal to the ab plane": 0.42, "at 2° from a": 1.0}, "electron_density_of_states_mass_mₑ": 0.5, "effective_density_of_conduction_states_at_300_K_per_cm3": 8.8e+18, "conduction_bottom_at": "Γ", "distance_to_the_next_conduction_band_eV": 3.17, "hole_mass_mₑ": 2.1, "hole_masses_by_direction_mₑ": {"along b": 0.98, "at 17° from [10−1]": 2.9, "at 17° from [101]": 12}, "hole_density_of_states_mass_mₑ": 2.7, "effective_density_of_valence_states_at_300_K_per_cm3": 1.1e+20, "valence_top_at": "Γ", "distance_to_the_next_valence_band_eV": 0.08}, "ground_state": {"method": "r²SCAN+rVV10", "program": "dft", "energy_above_hull_meV_per_atom": 43, "magnetic_order": "none"}, "notes_on_the_results": {"notes": ["The gap of these bands, 0.50 eV, is well under HSE06's with spin–orbit coupling, 1.53, so their edges may be other states than the real ones, or have other shapes."], "on_the_method": {"known_error": "These bands' gap is far from HSE06's, which our tests don't cover, and a light band's mass can then be off by a factor of two or more."}}, "run_times": {"this_property": ["r²SCAN+rVV10 single point with band energies, 6 runs (11 atoms, 96 k-points): from 4 s (bands at 56 k-points) to 24 s (bands at 320 k-points) on 16 vCPUs, summing to 90 s.", "BoltzTraP2, band interpolation and Boltzmann transport (11 atoms, 5 bands, 678 irreducible k-points): 20 s on 4 vCPUs (Intel Xeon).", "Together these used 25 vCPU-minutes."]}}